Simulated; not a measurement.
{"series": "Core levels after adsorption of CpH on the close-packed faces of bare metals", "what_changes": "the metal", "about": "These values are gathered from the members' own records, and the series may have further members that aren't given here. A pair of members is compared in the methods that have both. The methods disagree on it if two put it in opposite orders, each by more than any stated margin, and it's otherwise too close to tell if one is within that margin. Signs are counted likewise. A percentage is null where the mean size is within the margin. Agreement between methods doesn't show that they're right.", "quantities": [{"quantity": "C 1s binding energy from the Fermi level, in eV", "methods_and_checks": ["Plane-wave PAW DFT in VASP 6.6.1, as the difference of total energies with and without a core hole, corrected on a surface for the hole's periodic images. Each functional takes the same structure, which r²SCAN+rVV10 in our DFT code relaxed, mostly from a learned potential's proposal. Each element's binding energies are tied to one measured line, so the functionals' agreement on their size shows little, and it's their changes between members that test them. The runs have a frozen core, and on our test molecules r²SCAN's 2p shifts of Al, Si, P and S were on average 6 to 7% larger than all-electron PySCF's, by up to 0.6 eV, and some metals' were off by as large a share or more. A small shift whose initial- and final-state parts nearly cancel can be off by a larger one. A member with unlike atoms of an element gives the sort that its note names. Unless the quantity names an element, that atom can be of another element from one member to the next, as the one that binds comes first. Outside metals each face has its own zero, its vacuum level, so a change of binding energy between faces includes that of their potentials, and spectra wouldn't show it as it stands. Members can differ in their site and coverage, and their own records have the known errors."], "members": [{"member": "bare Cu(111)", "note": "1s of C in CpH, bonded to H and 2 C, and to Cu of the surface; its sort is unchecked against measurements", "r²SCAN": 284.03, "RPBE": 284.04, "PBEsol": 284.15}, {"member": "bare Mo(110)", "note": "1s of C in CpH, bonded to H and 2 C, and to 2 Mo of the surface; its sort is unchecked against measurements", "r²SCAN": 284.32, "RPBE": 284.37, "PBEsol": 284.47}, {"member": "bare Ru(0001)", "note": "1s of C in CpH, bonded to H and 2 C, and to Ru of the surface; its sort is unchecked against measurements", "r²SCAN": 283.99, "RPBE": 284.02, "PBEsol": 284.12}, {"member": "bare Rh(111)", "note": "1s of C in CpH, bonded to H and 2 C, and to Rh of the surface; its sort is unchecked against measurements", "r²SCAN": 283.7, "RPBE": 283.76, "PBEsol": 283.85}, {"member": "bare Ir(111)", "note": "1s of C in CpH, bonded to H and 2 C, and to Ir of the surface; the mean of 3 at 283.60 and 1 at 284.14 in r²SCAN; its sort is unchecked against measurements", "r²SCAN": 283.73, "RPBE": 283.81, "PBEsol": 283.9}], "agreement": {"margin": 0.1, "all methods": {"on_each_member's_sign": {"agree": 5, "disagree": 0}, "on_each_pair's_order": {"agree": 8, "disagree": 0, "too_close_to_tell": 2}}, "RPBE against r²SCAN": {"on_each_member's_sign": {"agree": 5, "disagree": 0}, "on_each_pair's_order": {"agree": 8, "disagree": 0, "too_close_to_tell": 2}, "mean_difference": 0.046, "mean_absolute_difference_as_percent_of_the_mean_size": 0.0, "mean_absolute_difference_in_changes_between_members_as_percent_of_their_mean_size": 11.0}, "PBEsol against r²SCAN": {"on_each_member's_sign": {"agree": 5, "disagree": 0}, "on_each_pair's_order": {"agree": 8, "disagree": 0, "too_close_to_tell": 2}, "mean_difference": 0.144, "mean_absolute_difference_as_percent_of_the_mean_size": 0.1, "mean_absolute_difference_in_changes_between_members_as_percent_of_their_mean_size": 7.8}}}, {"quantity": "shift from free CpH's C bonded to H and 2 C, in eV", "methods_and_checks": ["Plane-wave PAW DFT in VASP 6.6.1, as the difference of total energies with and without a core hole, corrected on a surface for the hole's periodic images. Each functional takes the same structure, which r²SCAN+rVV10 in our DFT code relaxed, mostly from a learned potential's proposal. Each element's binding energies are tied to one measured line, so the functionals' agreement on their size shows little, and it's their changes between members that test them. The runs have a frozen core, and on our test molecules r²SCAN's 2p shifts of Al, Si, P and S were on average 6 to 7% larger than all-electron PySCF's, by up to 0.6 eV, and some metals' were off by as large a share or more. A small shift whose initial- and final-state parts nearly cancel can be off by a larger one. A member with unlike atoms of an element gives the sort that its note names. Unless the quantity names an element, that atom can be of another element from one member to the next, as the one that binds comes first. Outside metals each face has its own zero, its vacuum level, so a change of binding energy between faces includes that of their potentials, and spectra wouldn't show it as it stands. Members can differ in their site and coverage, and their own records have the known errors."], "members": [{"member": "bare Cu(111)", "note": "1s of C in CpH, bonded to H and 2 C, and to Cu of the surface; counted from free CpH's C bonded to H and 2 C (the one at 290.01 eV in r²SCAN, 1.35 and 1.49 Å from its heavy neighbours); its sort is unchecked against measurements. Of its like atoms that share a line, only the one with the hole gives the shift. They differ in the gas, so a step to another member can include a change of atom.", "r²SCAN": -1.13, "RPBE": -1.32, "PBEsol": -1.07}, {"member": "bare Mo(110)", "note": "1s of C in CpH, bonded to H and 2 C, and to 2 Mo of the surface; counted from free CpH's C bonded to H and 2 C (the mean of 2 such atoms, at 290.01 eV in r²SCAN); its sort is unchecked against measurements", "r²SCAN": -1.06, "RPBE": -1.16, "PBEsol": -0.94}, {"member": "bare Ru(0001)", "note": "1s of C in CpH, bonded to H and 2 C, and to Ru of the surface; counted from free CpH's C bonded to H and 2 C (the one at 290.01 eV in r²SCAN, 1.35 and 1.50 Å from its heavy neighbours); its sort is unchecked against measurements. Of its like atoms that share a line, only the one with the hole gives the shift. They differ in the gas, so a step to another member can include a change of atom.", "r²SCAN": -0.97, "RPBE": -1.08, "PBEsol": -0.86}, {"member": "bare Rh(111)", "note": "1s of C in CpH, bonded to H and 2 C, and to Rh of the surface; counted from free CpH's C bonded to H and 2 C (the one at 290.32 eV in r²SCAN, 1.35 and 1.46 Å from its heavy neighbours); its sort is unchecked against measurements. Of its like atoms that share a line, only the one with the hole gives the shift. They differ in the gas, so a step to another member can include a change of atom.", "r²SCAN": -1.49, "RPBE": -1.52, "PBEsol": -1.27}, {"member": "bare Ir(111)", "note": "1s of C in CpH, bonded to H and 2 C, and to Ir of the surface; the mean of 3 at -1.16 and 1 at -0.62 in r²SCAN; counted from free CpH's C bonded to H and 2 C (the one at 290.32 eV in r²SCAN, 1.35 and 1.46 Å from its heavy neighbours); its sort is unchecked against measurements. Of its like atoms that share a line, only the one with the hole gives the shift. They differ in the gas, so a step to another member can include a change of atom.", "r²SCAN": -1.02, "RPBE": -1.09, "PBEsol": -0.86}], "agreement": {"margin": 0.1, "all methods": {"on_each_member's_sign": {"agree": 5, "disagree": 0}, "on_each_pair's_order": {"agree": 6, "disagree": 0, "too_close_to_tell": 4}}, "RPBE against r²SCAN": {"on_each_member's_sign": {"agree": 5, "disagree": 0}, "on_each_pair's_order": {"agree": 6, "disagree": 0, "too_close_to_tell": 4}, "mean_difference": -0.1, "mean_absolute_difference_as_percent_of_the_mean_size": 8.8, "mean_absolute_difference_in_changes_between_members_as_percent_of_their_mean_size": 31.3}, "PBEsol against r²SCAN": {"on_each_member's_sign": {"agree": 5, "disagree": 0}, "on_each_pair's_order": {"agree": 6, "disagree": 0, "too_close_to_tell": 4}, "mean_difference": 0.134, "mean_absolute_difference_as_percent_of_the_mean_size": 11.8, "mean_absolute_difference_in_changes_between_members_as_percent_of_their_mean_size": 32.2}}}, {"quantity": "shift from free CpH's C bonded to 2 H and 2 C, in eV", "methods_and_checks": ["Plane-wave PAW DFT in VASP 6.6.1, as the difference of total energies with and without a core hole, corrected on a surface for the hole's periodic images. Each functional takes the same structure, which r²SCAN+rVV10 in our DFT code relaxed, mostly from a learned potential's proposal. Each element's binding energies are tied to one measured line, so the functionals' agreement on their size shows little, and it's their changes between members that test them. The runs have a frozen core, and on our test molecules r²SCAN's 2p shifts of Al, Si, P and S were on average 6 to 7% larger than all-electron PySCF's, by up to 0.6 eV, and some metals' were off by as large a share or more. A small shift whose initial- and final-state parts nearly cancel can be off by a larger one. A member with unlike atoms of an element gives the sort that its note names. Unless the quantity names an element, that atom can be of another element from one member to the next, as the one that binds comes first. Outside metals each face has its own zero, its vacuum level, so a change of binding energy between faces includes that of their potentials, and spectra wouldn't show it as it stands. Members can differ in their site and coverage, and their own records have the known errors."], "members": [{"member": "bare Cu(111)", "note": "1s of C in CpH, bonded to 2 H and 2 C; counted from free CpH's C bonded to 2 H and 2 C; its sort is unchecked against measurements", "r²SCAN": -1.11, "RPBE": -1.33, "PBEsol": -1.14}, {"member": "bare Mo(110)", "note": "1s of C in CpH, bonded to 2 H and 2 C; counted from free CpH's C bonded to 2 H and 2 C; its sort is unchecked against measurements", "r²SCAN": -1.41, "RPBE": -1.58, "PBEsol": -1.39}, {"member": "bare Ru(0001)", "note": "1s of C in CpH, bonded to 2 H and 2 C, and to Ru of the surface; counted from free CpH's C bonded to 2 H and 2 C; its sort is unchecked against measurements", "r²SCAN": -1.11, "RPBE": -1.25, "PBEsol": -1.04}, {"member": "bare Rh(111)", "note": "1s of C in CpH, bonded to 2 H and 2 C; counted from free CpH's C bonded to 2 H and 2 C; its sort is unchecked against measurements", "r²SCAN": -1.59, "RPBE": -1.71, "PBEsol": -1.52}, {"member": "bare Ir(111)", "note": "1s of C in CpH, bonded to 2 H and 2 C; counted from free CpH's C bonded to 2 H and 2 C; its sort is unchecked against measurements", "r²SCAN": -1.39, "RPBE": -1.51, "PBEsol": -1.32}], "agreement": {"margin": 0.1, "all methods": {"on_each_member's_sign": {"agree": 5, "disagree": 0}, "on_each_pair's_order": {"agree": 8, "disagree": 0, "too_close_to_tell": 2}}, "RPBE against r²SCAN": {"on_each_member's_sign": {"agree": 5, "disagree": 0}, "on_each_pair's_order": {"agree": 8, "disagree": 0, "too_close_to_tell": 2}, "mean_difference": -0.154, "mean_absolute_difference_as_percent_of_the_mean_size": 11.6, "mean_absolute_difference_in_changes_between_members_as_percent_of_their_mean_size": 19.8}, "PBEsol against r²SCAN": {"on_each_member's_sign": {"agree": 5, "disagree": 0}, "on_each_pair's_order": {"agree": 8, "disagree": 0, "too_close_to_tell": 2}, "mean_difference": 0.04, "mean_absolute_difference_as_percent_of_the_mean_size": 3.9, "mean_absolute_difference_in_changes_between_members_as_percent_of_their_mean_size": 19.8}}}, {"quantity": "shift from the substrate's own line, of a surface atom that the species has changed, in eV", "methods_and_checks": ["Plane-wave PAW DFT in VASP 6.6.1, as the difference of total energies with and without a core hole, corrected on a surface for the hole's periodic images. Each functional takes the same structure, which r²SCAN+rVV10 in our DFT code relaxed, mostly from a learned potential's proposal. Each element's binding energies are tied to one measured line, so the functionals' agreement on their size shows little, and it's their changes between members that test them. The runs have a frozen core, and on our test molecules r²SCAN's 2p shifts of Al, Si, P and S were on average 6 to 7% larger than all-electron PySCF's, by up to 0.6 eV, and some metals' were off by as large a share or more. A small shift whose initial- and final-state parts nearly cancel can be off by a larger one. A member with unlike atoms of an element gives the sort that its note names. Unless the quantity names an element, that atom can be of another element from one member to the next, as the one that binds comes first. Outside metals each face has its own zero, its vacuum level, so a change of binding energy between faces includes that of their potentials, and spectra wouldn't show it as it stands. Members can differ in their site and coverage, and their own records have the known errors."], "members": [{"member": "bare Cu(111)", "note": "2p3/2 of surface Cu bonded to 9 Cu, and to 2 C of the species; its sort is unchecked against measurements", "r²SCAN": 0.08, "RPBE": 0.06, "PBEsol": 0.07}, {"member": "bare Mo(110)", "note": "3d5/2 of surface Mo bonded to 10 Mo, and to 4 C of the species; its sort is unchecked against measurements", "r²SCAN": 0.12, "RPBE": 0.11, "PBEsol": 0.1}, {"member": "bare Ru(0001)", "note": "3d5/2 of surface Ru bonded to 9 Ru, and to 2 C of the species; its sort is unchecked against measurements", "r²SCAN": -0.29, "RPBE": -0.26, "PBEsol": -0.26}, {"member": "bare Rh(111)", "note": "3d5/2 of surface Rh bonded to 9 Rh, and to C of the species; its sort is unchecked against measurements", "r²SCAN": -0.3, "RPBE": -0.31, "PBEsol": -0.32}, {"member": "bare Ir(111)", "note": "4f7/2 of surface Ir bonded to 9 Ir, and to C of the species; its sort is unchecked against measurements", "r²SCAN": -0.33, "RPBE": -0.32, "PBEsol": -0.32}], "agreement": {"margin": 0.1, "all methods": {"on_each_member's_sign": {"agree": 3, "disagree": 0, "too_close_to_tell": 2}, "on_each_pair's_order": {"agree": 6, "disagree": 0, "too_close_to_tell": 4}}, "RPBE against r²SCAN": {"on_each_member's_sign": {"agree": 4, "disagree": 0, "too_close_to_tell": 1}, "on_each_pair's_order": {"agree": 6, "disagree": 0, "too_close_to_tell": 4}, "mean_difference": 0.0, "mean_absolute_difference_as_percent_of_the_mean_size": 7.1, "mean_absolute_difference_in_changes_between_members_as_percent_of_their_mean_size": 9.4}, "PBEsol against r²SCAN": {"on_each_member's_sign": {"agree": 3, "disagree": 0, "too_close_to_tell": 2}, "on_each_pair's_order": {"agree": 6, "disagree": 0, "too_close_to_tell": 4}, "mean_difference": -0.002, "mean_absolute_difference_as_percent_of_the_mean_size": 8.0, "mean_absolute_difference_in_changes_between_members_as_percent_of_their_mean_size": 10.2}}}]}